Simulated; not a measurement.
{"formula": "GeSe", "space_group": "Pnma", "property": "a dopant's or impurity's charge states, levels and formation energy", "of": {"defect": "interstitial Cr"}, "series": ["Guests between the atoms in GeSe (Pnma)", "Cr between the atoms in different crystals"], "results": {"r²SCAN+rVV10": {"method": {"name": "r²SCAN+rVV10 supercell at one k-point, searched from several starting structures in PBEsol, corrected for its size, and set against HSE06's band edges, with the energies of the states that are stable or nearly so from a larger supercell of 96 atoms at four k-points", "program": "VASP 6.6.1 for the supercells and the alignment of the band edges, and our DFT code for the host's permittivities, gap in HSE06 and competing phases, with our own scripts for the search, the relaxations and the size correction", "known_error": "As it's run here, against 10 measured levels of interstitials (all in Si or Ge), this method was 0.08 eV off on average, or 7% of the gap (18% at worst), where guessing mid-gap is 27% off. Any that it didn't find in the gap (2) count as at its edge. That passed our mark. The tests of the method as it's run here weren't blind: the calculation, and our rules for which values count, were refined after results on those cases had been seen, though nothing was fitted to them. Formation energies were checked only for 8 interstitial 3d metals in Si, and were 0.43 eV (16%) from measured ones on average, and mostly too low.", "formation_energies": "They are VASP's, all raised by 0.02 eV, which is our DFT code's difference from it on single points at a charge of +1, each with its own elements. That is because VASP's PAW files here are lighter."}, "values": {"host_band_gap_in_HSE06_eV": 1.36, "stable_charges": [3, 2, 1, 0, -1], "further_charges_may_be_stable": true, "transition_levels": [{"charges": "+3/+2", "above_valence_band_eV": 0.04, "below_conduction_band_eV": 1.31}, {"charges": "+2/+1", "above_valence_band_eV": 0.53, "below_conduction_band_eV": 0.82}, {"charges": "+1/0", "above_valence_band_eV": 0.92, "below_conduction_band_eV": 0.44}, {"charges": "0/-1", "above_valence_band_eV": 1.06, "below_conduction_band_eV": 0.3}], "formation_energy_with_fermi_level_at_valence_band_top_eV": {"+3": 1.4, "+2": 1.44, "+1": 1.98, "0": 2.89, "-1": 3.95}, "formation_energy_with_fermi_level_in_mid_gap_eV": 2.65, "growth_for_these_energies": {"favours_the_defect": "most", "chemical_potentials_from_elements_at_0_K_eV": {"Cr": -1.56}, "in_equilibrium_with": ["the phases into which the crystal would decompose, in its place", "elemental Ge", "solid GeSe₂ from the Materials Project", "solid CrGeSe₃ (structure by analogy)"]}, "unpaired_electrons": {"+3": 3, "+2": 4, "+1": 5, "0": 4, "-1": 3}}, "bader_charges": {"method": "Bader's partition of r²SCAN+rVV10's density in our DFT code, on VASP's structures and spins, in units of e. They are usually much smaller than formal charges.", "by_the_cell's_charge": {"+3": {"guest": 1.07, "nearest_neighbours": [{"element": "Ge", "count": 3, "mean_charge": 0.62, "in_the_perfect_crystal": 0.69}, {"element": "Se", "count": 3, "mean_charge": -0.69, "in_the_perfect_crystal": -0.69}]}, "+2": {"guest": 0.97, "nearest_neighbours": [{"element": "Ge", "count": 3, "mean_charge": 0.59, "in_the_perfect_crystal": 0.69}, {"element": "Se", "count": 3, "mean_charge": -0.72, "in_the_perfect_crystal": -0.69}]}, "+1": {"guest": 0.87, "nearest_neighbours": [{"element": "Ge", "count": 3, "mean_charge": 0.58, "in_the_perfect_crystal": 0.69}, {"element": "Se", "count": 3, "mean_charge": -0.76, "in_the_perfect_crystal": -0.69}]}, "0": {"guest": 0.93, "nearest_neighbours": [{"element": "Ge", "count": 3, "mean_charge": 0.45, "in_the_perfect_crystal": 0.69}, {"element": "Se", "count": 3, "mean_charge": -0.76, "in_the_perfect_crystal": -0.69}]}, "−1": {"guest": 0.89, "nearest_neighbours": [{"element": "Ge", "count": 3, "mean_charge": 0.38, "in_the_perfect_crystal": 0.69}, {"element": "Se", "count": 3, "mean_charge": -0.77, "in_the_perfect_crystal": -0.69}]}}}, "second_code": {"method": "Our DFT code repeated the stable states in r²SCAN+rVV10 as single points on VASP's structures and spins, with its own PAW files and its own energies of the elements. It then searched each for a lower electronic state, with the spin free and the atoms held. The structures, the band edges, any change in a larger supercell and any hydrogen-like estimate are taken from the first calculation, so those aren't checked.", "levels_above_valence_band": {"(+3/+2)": {"VASP_eV": 0.04, "dft_eV": 0.05, "difference_as_percent_of_the_gap": 0.8}, "(+2/+1)": {"VASP_eV": 0.53, "dft_eV": 0.56, "difference_as_percent_of_the_gap": 1.8}, "(+1/0)": {"VASP_eV": 0.92, "dft_eV": 0.94, "difference_as_percent_of_the_gap": 1.7}, "(0/−1)": {"VASP_eV": 1.06, "dft_eV": 1.07, "difference_as_percent_of_the_gap": 0.7}}, "formation_energy_from_the_elements_in_mid_gap": {"VASP_eV": 1.08, "dft_eV": 1.1, "difference_as_percent": 1.9}, "search_by_charge": {"+3": "It found no state more than 0.05 eV lower.", "+2": "It found no state more than 0.05 eV lower.", "+1": "It found no state more than 0.05 eV lower.", "0": "It found no state more than 0.05 eV lower.", "−1": "It found no state more than 0.05 eV lower."}}}, "HSE06": {"method": {"name": "HSE06 supercell at one k-point, with the atoms relaxed from where r²SCAN+rVV10 left them after a search in PBEsol, and also from where the other hybrid did, and corrected for its size, with r²SCAN+rVV10's changes of energy in a larger supercell of 96 atoms at four k-points", "program": "Our DFT code, after the semilocal runs in VASP 6.6.1, with our own scripts for the search, the relaxations and the size correction", "known_error": "As it's run here, against 9 measured levels of interstitials (all in Si or Ge), this method was 0.13 eV off on average, or 12% of the gap (28% at worst), where guessing mid-gap is 26% off. Any that it didn't find in the gap (2) count as at its edge. That missed our pass mark, since it lacked over a fifth of the levels. It gave no value for 1 more. The tests of the method as it's run here weren't blind: the calculation, and our rules for which values count, were refined after results on those cases had been seen, though nothing was fitted to them."}, "values": {"host_band_gap_eV": 1.37, "stable_charges": [2, 1, 0, -1], "further_charges_may_be_stable": true, "transition_levels": [{"charges": "+2/+1", "above_valence_band_eV": 0.62, "below_conduction_band_eV": 0.74}, {"charges": "+1/0", "above_valence_band_eV": 1.13, "below_conduction_band_eV": 0.24}, {"charges": "0/-1", "above_valence_band_eV": 1.16, "below_conduction_band_eV": 0.21}], "capture_of_a_carrier": {"check_of_the_relaxation_energy": {"method": "r²SCAN+rVV10 in VASP, on its own structures, corrected for each cell's size", "in_the_first_supercell_at_one_k_point_eV": 0.26, "in_96_atoms_with_four_k_points_eV": 0.17, "note": "If the defect's level is nearly degenerate, those four can hide a real Jahn–Teller distortion, and that cell's value may itself be too low."}, "doubt": "In r²SCAN+rVV10 a larger supercell with four k-points makes the relaxation energy 35% lower. If the defect's level is nearly degenerate, those four can hide a real Jahn–Teller distortion, and that cell's value may itself be too low. Neither cell's value is known to be right. This capture's own is the first cell's, so it and the distance, Huang–Rhys factor, barrier and emission that go with it can't be trusted. The zero-phonon line doesn't depend on it.", "charge_before": 2, "captures": "electron", "zero_phonon_line_eV": 0.74, "relaxation_energy_eV": 0.29, "mean_phonon_energy_meV": 16, "huang_rhys_factor": null, "classical_barrier_to_nonradiative_capture_eV": null, "emission_peak_if_radiative_eV": null, "emission_width_at_300_K_eV": null}}}, "DD-RSH-CAM": {"method": {"name": "DD-RSH-CAM supercell at one k-point, with the atoms relaxed from where r²SCAN+rVV10 left them after a search in PBEsol, and also from where the other hybrid did, and corrected for its size, with r²SCAN+rVV10's changes of energy in a larger supercell of 96 atoms at four k-points", "program": "Our DFT code, after the semilocal runs in VASP 6.6.1, with our own scripts for the search, the relaxations and the size correction", "known_error": "As it's run here, against 9 measured levels of interstitials (all in Si or Ge), this method was 0.23 eV off on average, or 20% of the gap (54% at worst), and mostly too high, where guessing mid-gap is 26% off. Any that it didn't find in the gap (2) count as at its edge. That missed our pass mark, since it lacked over a fifth of the levels. It gave no value for 1 more. The tests of the method as it's run here weren't blind: the calculation, and our rules for which values count, were refined after results on those cases had been seen, though nothing was fitted to them."}, "values": {"host_band_gap_eV": 1.31, "stable_charges": [2, 1, -1], "further_charges_may_be_stable": true, "transition_levels": [{"charges": "+2/+1", "above_valence_band_eV": 0.72, "below_conduction_band_eV": 0.58}, {"charges": "+1/-1", "above_valence_band_eV": 1.16, "below_conduction_band_eV": 0.15}], "capture_of_a_carrier": {"check_of_the_relaxation_energy": {"method": "r²SCAN+rVV10 in VASP, on its own structures, corrected for each cell's size", "in_the_first_supercell_at_one_k_point_eV": 0.28, "in_96_atoms_with_four_k_points_eV": 0.18, "note": "If the defect's level is nearly degenerate, those four can hide a real Jahn–Teller distortion, and that cell's value may itself be too low."}, "doubt": "In r²SCAN+rVV10 a larger supercell with four k-points makes the relaxation energy 36% lower. If the defect's level is nearly degenerate, those four can hide a real Jahn–Teller distortion, and that cell's value may itself be too low. Neither cell's value is known to be right. This capture's own is the first cell's, so it and the distance, Huang–Rhys factor, barrier and emission that go with it can't be trusted. The zero-phonon line doesn't depend on it.", "charge_before": 1, "captures": "hole", "zero_phonon_line_eV": 0.72, "relaxation_energy_eV": 0.34, "mean_phonon_energy_meV": 16, "huang_rhys_factor": null, "classical_barrier_to_nonradiative_capture_eV": null, "emission_peak_if_radiative_eV": null, "emission_width_at_300_K_eV": null}}}}, "formation_energy_from_the_elements_in_mid_gap": {"about": "The guest comes from its element at 0 K, and any atom that it replaces returns to its own, so no compound limits their chemical potentials. The Fermi level is in the middle of HSE06's gap, and each method has its own lowest charge there. The elements have r²SCAN's structures and magnetic orders in each method, but for weak moments and moves worth under 0.05 eV, and any change that r²SCAN found in a larger supercell is added in each. Unless it's noted otherwise, the r²SCAN and rev-vdW-DF2 values are VASP's, shifted by our DFT code's difference from it on single points in r²SCAN. The HSE06 value comes from the same code and supercells as its levels, with no dispersion forces. The rev-vdW-DF2 value comes from single points in VASP on r²SCAN's structures and spins, at each charge within 0.5 eV of the lowest in r²SCAN. HSE06's and rev-vdW-DF2's formation energies haven't been checked against measurements. HSE06's value rests on elemental Cr, and a hybrid is poorly suited to a magnetic metal.", "r²SCAN+rVV10": {"program": "VASP, shifted towards our DFT code", "charge": 1, "energy_eV": 1.1}, "HSE06": {"program": "our DFT code", "charge": 1, "energy_eV": 0.76, "by_charge_with_fermi_level_at_valence_band_top_eV": {"+2": -0.55, "+1": 0.07, "0": 1.2, "−1": 2.36}}, "rev-vdW-DF2": {"program": "VASP, shifted towards our DFT code", "charge": 1, "energy_eV": 1.51}, "agreement": {"on_the_sign": "they agree", "spread_eV": 0.75, "spread_as_percent_of_the_mean_size": 67}}, "explaining_quantities": {"about": "These are for the first supercell, and the charges that came out stable, except those whose energy is only an estimate. Each functional relaxes from the last one's structure, and stops once it's predicted to gain under 8 meV more (16 in r²SCAN, after its first step), so distances may be a few hundredths of an Å off its own minimum, or still the last one's. One k-point can split bonds that should be equal, by as much as 6% for a soft centre in a narrow gap, and so a splitting of that size doesn't show a real distortion. A guest's move off its site may be false too. Orbitals are Kohn–Sham ones at the supercell's one k-point, which misses the band edges, and count from that functional's own valence-band top with no correction for the cell's charge, so they aren't transition levels. The nearest atoms needn't all be bonded.", "host_band_edges_on_r²SCAN+rVV10's_structure_with_the_mean_potentials_aligned": {"r²SCAN+rVV10": {"valence_band_top_eV": 0.0, "conduction_band_bottom_eV": 1.02}, "HSE06": {"valence_band_top_eV": -0.15, "conduction_band_bottom_eV": 1.21}}, "host_static_permittivity_in_r²SCAN_principal_values": [16.9, 17.6, 22.3], "r²SCAN+rVV10": {"moments_and_shares": "within VASP's atomic spheres", "by_charge": {"+3": {"nearest_atoms_Å": {"Ge": [2.57, 2.58], "Se": [2.54, 2.58]}, "largest_move_of_a_host_atom_Å": 0.82, "the_cell's_moment_μB": 3, "moment_on_the_guest_μB": 2.88, "highest_filled_orbital": {"eV": -0.29, "percent_on_the_guest": 1}, "lowest_empty_orbital": {"eV": 0.46, "percent_on_the_guest": 49}}, "+2": {"nearest_atoms_Å": {"Ge": [2.56, 2.68], "Se": [2.58, 2.68]}, "largest_move_of_a_host_atom_Å": 0.74, "the_cell's_moment_μB": 4, "moment_on_the_guest_μB": 3.26, "highest_filled_orbital": {"eV": 0.19, "percent_on_the_guest": 50}, "lowest_empty_orbital": {"eV": 0.78, "percent_on_the_guest": 40}}, "+1": {"nearest_atoms_Å": {"Se": [2.58, 2.59], "Ge": [2.72, 2.74, 3.04]}, "largest_move_of_a_host_atom_Å": 0.51, "the_cell's_moment_μB": 5, "moment_on_the_guest_μB": 3.49, "highest_filled_orbital": {"eV": 0.42, "percent_on_the_guest": 42}, "lowest_empty_orbital": {"eV": 1.28, "percent_on_the_guest": 5}}, "0": {"nearest_atoms_Å": {"Se": [2.62, 2.62], "Ge": [2.6]}, "largest_move_of_a_host_atom_Å": 1.12, "the_cell's_moment_μB": 4, "moment_on_the_guest_μB": 3.04, "highest_filled_orbital": {"eV": -0.01, "percent_on_the_guest": 21}, "lowest_empty_orbital": {"eV": 0.87, "percent_on_the_guest": 16}}, "-1": {"nearest_atoms_Å": {"Se": [2.6, 2.65], "Ge": [2.52, 2.55]}, "largest_move_of_a_host_atom_Å": 1.24, "the_cell's_moment_μB": 3, "moment_on_the_guest_μB": 2.87, "highest_filled_orbital": {"eV": 0.61, "percent_on_the_guest": 18}, "lowest_empty_orbital": {"eV": 1.14, "percent_on_the_guest": 10}}}}, "HSE06": {"moments_and_shares": "Hirshfeld's and Voronoi's, in our DFT code", "by_charge": {"+2": {"nearest_atoms_Å": {"Se": [2.62, 2.72], "Ge": [2.59, 2.73]}, "largest_move_of_a_host_atom_Å": 0.7, "the_cell's_moment_μB": 4, "moment_on_the_guest_μB": 3.67, "highest_filled_orbital": {"eV": -0.12, "percent_on_the_guest": 24}, "lowest_empty_orbital": {"eV": 1.3, "percent_on_the_guest": 29}}, "+1": {"nearest_atoms_Å": {"Se": [2.6, 2.62], "Ge": [2.52, 2.77, 2.78, 3.04]}, "largest_move_of_a_host_atom_Å": 0.47, "the_cell's_moment_μB": 5, "moment_on_the_guest_μB": 4.01, "highest_filled_orbital": {"eV": 0.36, "percent_on_the_guest": 30}, "lowest_empty_orbital": {"eV": 1.65, "percent_on_the_guest": 3}}, "0": {"nearest_atoms_Å": {"Se": [2.62, 2.63], "Ge": [2.55, 2.64]}, "largest_move_of_a_host_atom_Å": 1.14, "the_cell's_moment_μB": 4, "moment_on_the_guest_μB": 3.49, "highest_filled_orbital": {"eV": -0.04, "percent_on_the_guest": 11}, "lowest_empty_orbital": {"eV": 1.29, "percent_on_the_guest": 8}}, "-1": {"nearest_atoms_Å": {"Se": [2.61, 2.68], "Ge": [2.52, 2.54, 2.6]}, "largest_move_of_a_host_atom_Å": 1.24, "the_cell's_moment_μB": 3, "moment_on_the_guest_μB": 3.35, "highest_filled_orbital": {"eV": 0.71, "percent_on_the_guest": 10}, "lowest_empty_orbital": {"eV": 1.56, "percent_on_the_guest": 4}}}}, "DD-RSH-CAM": {"moments_and_shares": "Hirshfeld's and Voronoi's, in our DFT code", "by_charge": {"+2": {"nearest_atoms_Å": {"Ge": [2.63, 2.76], "Se": [2.52, 2.65, 2.74]}, "largest_move_of_a_host_atom_Å": 0.69, "the_cell's_moment_μB": 4, "moment_on_the_guest_μB": 3.77, "highest_filled_orbital": {"eV": -0.23, "percent_on_the_guest": 3}, "lowest_empty_orbital": {"eV": 1.46, "percent_on_the_guest": 20}}, "+1": {"nearest_atoms_Å": {"Se": [2.61, 2.63], "Ge": [2.8, 2.81, 3.04]}, "largest_move_of_a_host_atom_Å": 0.48, "the_cell's_moment_μB": 5, "moment_on_the_guest_μB": 4.17, "highest_filled_orbital": {"eV": 0.22, "percent_on_the_guest": 26}, "lowest_empty_orbital": {"eV": 1.61, "percent_on_the_guest": 3}}, "-1": {"nearest_atoms_Å": {"Se": [2.62, 2.77], "Ge": [2.55, 2.58, 2.73]}, "largest_move_of_a_host_atom_Å": 1.28, "the_cell's_moment_μB": 3, "moment_on_the_guest_μB": 3.65, "highest_filled_orbital": {"eV": 0.49, "percent_on_the_guest": 6}, "lowest_empty_orbital": {"eV": 1.45, "percent_on_the_guest": 7}}}}}, "structure": {"host": {"relaxed_in": "r²SCAN+rVV10", "relaxed_by": "our DFT code", "cell": {"a": 10.967, "b": 3.797, "c": 4.549}, "sites": [["Ge", "4c", 0.1245, 0.25, 0.1161], ["Se", "4c", 0.3517, 0.25, 0.9891]], "starting_structure": "a measured one from the Crystallography Open Database"}, "defect_in_r²SCAN+rVV10": {"supercell_vectors_Å": [[0.0, -3.797, -9.098], [0.0, -11.391, 0.0], [-10.967, 0.0, -4.549]], "the_16_nearest_atoms_from_the_guest_by_charge_Å": {"+3": [["Ge", 1.52, -0.03, -1.96], ["Se", -2.15, 0.01, 1.28], ["Se", 1.47, 1.73, 1.15], ["Ge", -1.74, -1.82, -0.5], ["Ge", -1.73, 1.85, -0.45], ["Se", 1.46, -1.84, 1.06], ["Ge", 1.21, -0.09, 2.96], ["Se", -1.79, 0.04, -3.55], ["Se", 3.83, -0.01, -1.19], ["Ge", 1.16, 3.69, -1.71], ["Se", 1.56, 1.86, -3.5], ["Se", 1.57, -1.96, -3.45], ["Se", -1.94, -3.76, 0.98], ["Se", -1.86, 3.82, 0.99], ["Ge", 1.19, -3.85, -1.72], ["Ge", 4.01, 1.87, 0.56]], "+2": [["Ge", 1.53, -0.04, -1.95], ["Se", -2.2, 0.12, 1.17], ["Ge", -1.78, -1.77, -0.51], ["Se", 1.49, 1.77, 1.14], ["Se", 1.52, -1.9, 1.11], ["Ge", -1.64, 2.02, -0.64], ["Ge", 1.2, -0.08, 2.91], ["Se", -1.81, 0.07, -3.54], ["Se", 3.84, -0.01, -1.15], ["Ge", 1.16, 3.7, -1.72], ["Se", 1.59, 1.86, -3.48], ["Se", 1.6, -1.94, -3.47], ["Se", -1.95, -3.71, 1.02], ["Ge", 1.21, -3.82, -1.73], ["Se", -1.87, 3.89, 1.02], ["Ge", 4.03, 1.9, 0.56]], "+1": [["Se", -2.33, -0.01, -0.87], ["Ge", 1.28, 0.04, 2.15], ["Se", 1.49, -1.83, -1.05], ["Se", 1.44, 1.9, -1.01], ["Ge", -1.72, -1.91, 0.88], ["Ge", -1.76, 1.9, 0.89], ["Ge", 1.16, 0.02, -2.81], ["Se", 3.65, 0.08, 1.36], ["Se", -1.97, 0.01, 3.8], ["Ge", 0.97, -3.74, 1.92], ["Se", -2.0, 3.76, -0.8], ["Se", -1.97, -3.79, -0.81], ["Se", 1.42, -1.87, 3.67], ["Ge", 1.05, 3.79, 1.89], ["Ge", -1.71, 1.84, -3.59], ["Se", 1.47, 1.96, 3.66]], "0": [["Se", -1.94, -0.19, -1.44], ["Ge", -1.28, -1.52, 1.53], ["Ge", 1.52, -0.02, 2.02], ["Ge", -1.34, 1.99, 0.99], ["Se", 1.59, 1.73, -1.16], ["Se", 1.47, -1.87, -1.09], ["Ge", 1.41, -0.08, -3.0], ["Ge", -1.54, 1.58, -3.37], ["Se", 3.86, -0.09, 1.19], ["Se", -1.76, 3.56, -0.94], ["Se", -1.84, -0.25, 3.64], ["Ge", 0.18, -3.63, 2.07], ["Ge", -1.6, -1.84, -3.4], ["Se", 1.44, -1.9, 3.58], ["Se", -1.68, -3.89, -0.88], ["Se", 1.68, 1.83, 3.56]], "-1": [["Se", -1.91, -0.27, -1.47], ["Ge", -1.24, -1.55, 1.5], ["Ge", 1.54, -0.08, 1.99], ["Ge", -1.19, 1.99, 1.04], ["Se", 1.65, 1.65, -1.15], ["Se", 1.49, -1.92, -1.06], ["Ge", 1.44, -0.12, -3.0], ["Ge", -1.5, 1.49, -3.38], ["Se", -1.72, 3.47, -0.98], ["Se", 3.89, -0.16, 1.22], ["Se", -1.84, -0.33, 3.65], ["Ge", 0.11, -3.64, 2.07], ["Ge", -1.55, -1.97, -3.4], ["Se", -3.71, 1.67, 1.36], ["Se", 1.7, 1.78, 3.52], ["Se", 1.43, -1.95, 3.56]]}}}, "notes": {"on all the methods": ["Charges from +4 to −1 were calculated, in a supercell of 48 atoms whose images lie 9.9 Å apart. There, at one mean-value k-point, away from Γ, VASP relaxed 127 defect structures with PBEsol, and then, with r²SCAN+rVV10, the best at each charge that the defect held. A relaxation stops, often at its first step in the second functional, once it is predicted to gain under 4 meV more in the first or 8 meV in the second (16 after its first step), and that gain is counted. One that runs out of steps may have up to 50 meV left. The size correction (after Kumagai and Oba) uses a static permittivity of 17 to 22 by axis. Of the structures in PBEsol, 60 began from random places, at charges of +3, +2, +1, 0 and −1, and four of these came to no usable end. Where PBEsol left other forms near the best there, the lowest few were relaxed in r²SCAN+rVV10 too. Last, five in PBEsol began from the best structure of a nearby charge. That stage, with its finds carried to nearby charges, lowered the first supercell's own state by 0.28 eV at 0 and 0.77 eV at −1. Since the first supercell's size can decide between close structures, ten more of them, at charges of +3, +2, +1, 0 and −1, were relaxed in r²SCAN+rVV10 in a larger one too. So were five that came of relaxing a winner's structure at a nearby charge in the first supercell, at charges of +3, +1, 0 and −1. For the charge +3 such a structure lies 0.10 eV (7% of HSE06's gap) below the earlier choice there, and 0.04 eV above it in the first supercell. It began from a structure that had won at +2, and takes the earlier one's place in both cells. For the charge +2 such a structure lies 0.13 eV (9% of HSE06's gap) below the earlier choice there, and 0.03 eV above it in the first supercell. It takes that one's place in both cells. For the charge +1 such a structure lies 0.14 eV (11% of HSE06's gap) below the earlier choice there, and 0.09 eV below it in the first supercell. It takes that one's place in both cells. A structure that was replaced didn't go on to the hybrids, in which it could be the lower.", "Only its likeliest places and some random ones were calculated, so a lower one may have been missed.", "A guest that takes a host atom's site, and leaves that atom between the others, can count as this defect too, but the search often misses such forms. The values aren't compared with those of the two as separate defects, which may cost less.", "Only the nearest neighbours are listed, so longer bonds may be left out.", "Every value leaves out spin–orbit coupling, which in r²SCAN+rVV10 narrows the host's gap by 0.02 eV (2%).", "The host was relaxed with its symmetry kept. On a coarser k-mesh that both codes took, VASP's gap with the supercell's PAW files differs from our DFT code's in HSE06 by −0.004 eV (−0.3%), and in DD-RSH-CAM by +0.037 eV (+2.8%).", "DD-RSH-CAM's share of exact exchange comes from the electronic permittivity in r²SCAN, and wasn't made self-consistent. Fitted to the screening in the random-phase approximation on r²SCAN's bands, its inverse range is 1.23 Å⁻¹.", "The search can still miss a lower structure. In 91 settled defects of a random sample, twelve further random starting structures at each charge that they held lowered the least energy at some Fermi level by over 0.1 eV in 11, in r²SCAN's first supercell. The median of those falls was 0.4 eV (17% of the gap), and the largest 1.9 eV. Counting unstable charges too, 27 of 424 states fell by over 0.1 eV. This record's values include no such further random structures.", "At a charge of 0, the stage with random starts replaced the search's earlier state, for a gain of under 0.5 eV. That earlier state may not have gone on to any larger supercell or hybrid, where it could be the lower. ", "To scale any error here, 0.1 eV is 7.4% of this crystal's gap in HSE06. The tests and other runs of ours that the methods' notes cite mostly used earlier builds of the programs."], "on r²SCAN+rVV10": ["Aligned by the mean electrostatic potential, HSE06's valence-band top lies 0.15 eV below r²SCAN+rVV10's, and its conduction-band bottom 0.19 eV above r²SCAN+rVV10's, whose gap is 1.02 eV with the supercell's settings. Unless it is said below, a deep level stays put while those edges move, so its depth changes by that edge's shift.", "With r²SCAN+rVV10, VASP also relaxed the states that are stable or nearly so in a larger supercell, of 96 atoms whose images lie 14.2 Å apart, and corrected them likewise. That changed their energies by +0.05 eV at +3, 0.00 eV at +2, +0.01 eV at +1, +0.10 eV at 0 and +0.20 eV at −1. In that cell they and the perfect crystal were last relaxed with four k-points in place of one, which by itself changed their energies by up to 0.02 eV. The results include those changes, while the structures and the relaxation that follows a capture are the first cell's. Any other charge takes the change of the nearest one that was repeated, or of that one's earlier structure where the larger cell chose another. Counting from the valence-band top, and with the structures that the larger cell chose, the first cell alone gave (+3/+2) at 0.10 eV; (+2/+1) at 0.53 eV; (+1/0) at 0.82 eV; (0/−1) at 0.97 eV.", "These energies put the crystal 12 meV per atom above its competing phases of other formulas, which is within the functional's error, so it is taken as level with them, which narrows the chemical potentials' range or fixes them. From its element at 0 K, whatever else that would form, it costs 1.56 eV less.", "At a charge of +2 the defect can capture an electron from the conduction-band bottom, which frees 0.82 eV. The atoms then move, by 4.9 amu^½ Å in mass-weighted distance, and give 0.26 eV to phonons. By the forces that set off that motion, the phonons' mean energy is 15 meV. Any error in HSE06's gap passes into these energies. This isn't the light of a transition within Cr's own d or f shells, which wasn't calculated. In our tests of an earlier version of this method in GaN, emission peaks were 0.15 to 0.9 eV too low, or 4 to 26% of its gap. In r²SCAN+rVV10 a larger supercell with four k-points makes the relaxation energy 35% lower. If the defect's level is nearly degenerate, those four can hide a real Jahn–Teller distortion, and that cell's value may itself be too low. Neither cell's value is known to be right. This capture's own is the first cell's, so it and the distance, Huang–Rhys factor, barrier and emission that go with it can't be trusted. The zero-phonon line doesn't depend on it.", "At a charge of −1 at least one starting structure didn't settle, or moved atoms too far out for this cell, and is left out. Where Cr has a partly filled d or f shell, its levels are less sure, since r²SCAN misplaces such a shell. That near the valence-band top, and at so high a charge, (+3/+2) may not lie in the gap at all, given the error of the correction for the cell's size. The search stops at a charge of −1, though the defect may have room for more electrons. So a level may be missing, and the formation energy too high where the Fermi level is high. Runs beyond it were made, but some didn't settle or moved atoms too far out for this cell.", "The level (+3/+2) lies inside r²SCAN's own valence band, and would leave the gap if it moved with that edge to HSE06's. The charge 0 is stable by only 0.07 eV, which is within this method's error, so it may not be stable at all.", "The chemical potentials rest on energies at 0 K in r²SCAN+rVV10, by our DFT code, of the elements, the host and any competing phases, each relaxed within its symmetry and searched for lower magnetic states in small cells. Those phases were picked from lists of known and predicted crystals by earlier calculations and learned potentials' estimates, so one may have been missed. Unmeasured cells that seem to be only the host with a little of the guest weren't counted.", "The potentials depend on a compound of which our lists have no measured structure. If it isn't really so stable, the defect would usually cost less."], "on HSE06": ["Our DFT code then relaxed the perfect cell and six of the defect's structures in HSE06, on the same lattice but without dispersion forces. The perfect cell's atoms moved by up to 0.01 Å, which gained 0.01 eV, and the defect's structures were given the same moves beforehand. The valence-band top and the gap of 1.37 eV are HSE06's by our DFT code for the crystal's own cell, whose atoms were relaxed likewise, but on a k-mesh and with its symmetry kept. That widened the gap by 0.01 eV.", "At each structure's end our DFT code searched for a lower electronic state, with the net spin free. The atoms were held in that search, so it can miss a state that is lower only once they have moved. For the states that count it found none more than 0.03 eV lower.", "At a charge of −1 the defect was also relaxed from the structure and spin that it has in DD-RSH-CAM, which gave no clearly lower state that it holds tightly.", "With r²SCAN+rVV10, VASP also relaxed the states that are stable or nearly so in a larger supercell, of 96 atoms whose images lie 14.2 Å apart, and corrected them likewise. That changed their energies by +0.05 eV at +3, 0.00 eV at +2, +0.01 eV at +1, +0.10 eV at 0 and +0.20 eV at −1. In that cell they and the perfect crystal were last relaxed with four k-points in place of one, which by itself changed their energies by up to 0.02 eV. HSE06 wasn't run in that cell, and its energies at those charges are given the same changes. Any other charge takes the change of the nearest one that was repeated, or of that one's earlier structure where the larger cell chose another.", "As the Fermi level rises through the gap, the defect's charge goes from +2 to +1, then 0, then −1. (+2/+1) lies 0.62 eV above the valence-band top and 0.74 eV below the conduction-band bottom. (+1/0) lies 1.13 eV above the valence-band top and 0.24 eV below the conduction-band bottom. (0/−1) lies 1.16 eV above the valence-band top and 0.21 eV below the conduction-band bottom.", "Counting from the valence-band top, the study from r²SCAN+rVV10's energies, in HSE06's gap of 1.36 eV on r²SCAN's structure, has (+3/+2) at 0.04 eV; (+2/+1) at 0.53 eV; (+1/0) at 0.91 eV; (0/−1) at 1.06 eV.", "At a charge of +1, with five unpaired electrons and 80% of the atoms' spin on one Cr, it has 3 Se at 2.50 to 2.62 Å and 4 Ge at 2.52 to 3.04 Å.", "The defect's own relaxation in HSE06 gained 0.02 eV at +3, 0.04 eV at +2, 0.04 eV at +1, 0.03 eV at 0 and 0.05 eV at −1.", "At a charge of +2 the defect can capture an electron from the conduction-band bottom, which frees 0.74 eV. The atoms then move, by 5.3 amu^½ Å in mass-weighted distance, and give 0.29 eV to phonons. By the forces that set off that motion, the phonons' mean energy is 16 meV. Any error in HSE06's gap passes into these energies. This isn't the light of a transition within Cr's own d or f shells, which wasn't calculated. This hybrid's light, as it's calculated here, wasn't checked against measurement. In r²SCAN+rVV10 a larger supercell with four k-points makes the relaxation energy 35% lower. If the defect's level is nearly degenerate, those four can hide a real Jahn–Teller distortion, and that cell's value may itself be too low. Neither cell's value is known to be right. This capture's own is the first cell's, so it and the distance, Huang–Rhys factor, barrier and emission that go with it can't be trusted. The zero-phonon line doesn't depend on it.", "At a charge of −1 at least one starting structure didn't settle, or moved atoms too far out for this cell, and is left out. Where Cr has a partly filled d or f shell, its levels are less sure, since its starting structures and spins come from semilocal functionals, and a hybrid too can misplace such a shell. The search stops at a charge of −1, though the defect may have room for more electrons. So a level may be missing where the Fermi level is high. Runs beyond it were made, but some didn't settle or moved atoms too far out for this cell.", "The charge 0 is stable by only 0.02 eV, which is within this method's error, so it may not be stable at all."], "on DD-RSH-CAM": ["Our DFT code then relaxed the perfect cell and six of the defect's structures in DD-RSH-CAM, on the same lattice but without dispersion forces. The perfect cell's atoms moved by up to 0.01 Å, which gained 0.01 eV, and the defect's structures were given the same moves beforehand. The valence-band top and the gap of 1.31 eV are DD-RSH-CAM's by our DFT code for the crystal's own cell, whose atoms were relaxed likewise, but on a k-mesh and with its symmetry kept. That hardly changed the gap. DD-RSH-CAM's share of exact exchange falls from 100% at short range to 8% at long range, which is the inverse of the crystal's electronic permittivity, and is half way between at 0.4 Å.", "At each structure's end our DFT code searched for a lower electronic state, with the net spin free. The atoms were held in that search, so it can miss a state that is lower only once they have moved. For the states that count it found none more than 0.03 eV lower.", "At a charge of −1 the defect was also relaxed from the structure and spin that it has in HSE06, which gave no clearly lower state that it holds tightly.", "With r²SCAN+rVV10, VASP also relaxed the states that are stable or nearly so in a larger supercell, of 96 atoms whose images lie 14.2 Å apart, and corrected them likewise. That changed their energies by +0.05 eV at +3, 0.00 eV at +2, +0.01 eV at +1, +0.10 eV at 0 and +0.20 eV at −1. In that cell they and the perfect crystal were last relaxed with four k-points in place of one, which by itself changed their energies by up to 0.02 eV. DD-RSH-CAM wasn't run in that cell, and its energies at those charges are given the same changes. Any other charge takes the change of the nearest one that was repeated, or of that one's earlier structure where the larger cell chose another.", "As the Fermi level rises through the gap, the defect's charge goes from +2 to +1, then −1. (+2/+1) lies 0.72 eV above the valence-band top and 0.58 eV below the conduction-band bottom. (+1/−1) lies 1.16 eV above the valence-band top and 0.15 eV below the conduction-band bottom. It takes more than one electron at once, but there the charge 0 lies 0.01 eV higher, so near that a negative U isn't shown.", "Counting from the valence-band top, the study from r²SCAN+rVV10's energies, in HSE06's gap of 1.4 eV, has (+3/+2) at 0.04 eV; (+2/+1) at 0.53 eV; (+1/0) at 0.91 eV; (0/−1) at 1.06 eV. That puts (+3/+2) 1.31 eV, (+2/+1) 0.82 eV, (+1/0) 0.44 eV and (0/−1) 0.29 eV below HSE06's conduction-band bottom.", "The defect's own relaxation in DD-RSH-CAM gained 0.04 eV at +3, 0.10 eV at +2, 0.08 eV at +1, 0.09 eV at 0 and 0.19 eV at −1.", "At a charge of +1 the defect can capture a hole from the valence-band top, which frees 0.72 eV. The atoms then move, by 5.3 amu^½ Å in mass-weighted distance, and give 0.34 eV to phonons. Of that relaxation, 0.12 eV is the correction for the cell's size, mostly for the ions' polarisation beyond it. The motion and its forces are only those within the cell. By the forces that set off that motion, the phonons' mean energy is 16 meV. Any error in DD-RSH-CAM's gap passes into these energies. This isn't the light of a transition within Cr's own d or f shells, which wasn't calculated. This hybrid's light, as it's calculated here, wasn't checked against measurement. In r²SCAN+rVV10 a larger supercell with four k-points makes the relaxation energy 36% lower. If the defect's level is nearly degenerate, those four can hide a real Jahn–Teller distortion, and that cell's value may itself be too low. Neither cell's value is known to be right. This capture's own is the first cell's, so it and the distance, Huang–Rhys factor, barrier and emission that go with it can't be trusted. The zero-phonon line doesn't depend on it.", "At a charge of −1 at least one starting structure didn't settle, or moved atoms too far out for this cell, and is left out. Where Cr has a partly filled d or f shell, its levels are less sure, since its starting structures and spins come from semilocal functionals, and a hybrid too can misplace such a shell. The search stops at a charge of −1, though the defect may have room for more electrons. So a level may be missing where the Fermi level is high. Runs beyond it were made, but some didn't settle or moved atoms too far out for this cell."]}, "run_times": ["HSE06 single point, with a search for lower states, in our DFT code, 2 runs (48 to 49 atoms): 319 to 389 s each on 8 vCPUs (Intel Xeon).", "HSE06 relaxation, with a search for lower states, in our DFT code, 8 runs (48 to 49 atoms): 201 to 1,280 s each on 8 vCPUs (AMD EPYC, Intel Xeon).", "HSE06 band edges of the host in our DFT code, 2 runs (8 atoms): 18 to 19 s each on 16 vCPUs (AMD EPYC).", "HSE06 relaxation of the host's own cell in our DFT code (8 atoms): 38 s on 8 vCPUs (Intel Xeon).", "DD-RSH-CAM single point, with a search for lower states, in our DFT code, 2 runs (48 to 49 atoms): 641 to 1,680 s each on 8 vCPUs (Intel Xeon).", "DD-RSH-CAM relaxation, with a search for lower states, in our DFT code, 9 runs (48 to 49 atoms): 440 to 3,286 s each on 8 vCPUs (AMD EPYC, Intel Xeon).", "DD-RSH-CAM band edges of the host in our DFT code, 2 runs (8 atoms): 24 to 34 s each on 16 vCPUs (AMD EPYC).", "DD-RSH-CAM relaxation of the host's own cell in our DFT code (8 atoms): 96 s on 8 vCPUs (Intel Xeon).", "HSE06 single point of a reference in our DFT code (2 atoms): 29 s on 8 vCPUs (AMD EPYC).", "r²SCAN+rVV10 single point, with a search for lower states, in our DFT code, 6 runs (48 to 49 atoms): 54 to 206 s each on 8 vCPUs (AMD EPYC, Intel Xeon).", "r²SCAN+rVV10 single point of a reference in our DFT code (2 atoms): 6 s on 8 vCPUs (AMD EPYC)."]}